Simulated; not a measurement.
{"formula": "Ni6Zn2CN", "space_group": "P4/mmm", "property": "electric field gradients and quadrupole couplings", "method": {"name": "r²SCAN", "program": "our DFT code", "known_error": "In our tests on 74 crystals, 83 quadrupole couplings of various elements lay typically 10% from the measured ones, and within 25% four times in five, though small ones can be far off."}, "notes": ["The gradients are for atoms at rest. Vzz is the tensor's principal value of largest size. A coupling is the size of eQVzz/h, for the isotope's tabulated quadrupole moment Q (Stone, IAEA, INDC(NDS)-0833, 2021). A site's number counts its element's sites in the structure's order."], "caution": "Some of these results are doubtful; see the notes after them.", "values": {"sites": {"Ni1": {"Vzz_1e21_V_per_m2": 3.38, "asymmetry": 0.73, "isotope": "61Ni", "quadrupole_coupling_size_MHz": 13.2, "highest_NQR_line_MHz": 7.17}, "Ni2": {"Vzz_1e21_V_per_m2": 2.14, "asymmetry": 0.48, "isotope": "61Ni", "quadrupole_coupling_size_MHz": 8.39, "highest_NQR_line_MHz": 4.36}, "Ni3": {"Vzz_1e21_V_per_m2": 2.33, "asymmetry": 0.0, "isotope": "61Ni", "quadrupole_coupling_size_MHz": 9.13, "highest_NQR_line_MHz": 4.56}, "Zn": {"Vzz_1e21_V_per_m2": -0.03}, "C": {"Vzz_1e21_V_per_m2": -0.29, "asymmetry": 0.0}, "N": {"Vzz_1e21_V_per_m2": 0.44, "asymmetry": 0.0, "Vzz_axis": "along c (towards a neighbouring Ni)", "isotope": "14N", "quadrupole_coupling_size_MHz": 0.217, "highest_NQR_line_MHz": 0.163}}}, "structure": {"cell": {"a": 3.728, "c": 7.458}, "sites": [["Ni", "2e", 0, 0.5, 0.5], ["Ni", "2f", 0, 0.5, 0], ["Ni", "2g", 0, 0, 0.2486], ["Zn", "2h", 0.5, 0.5, 0.2484], ["C", "1a", 0, 0, 0], ["N", "1b", 0, 0, 0.5]], "relaxed_in": "r²SCAN", "starting_structure": "a calculated one, made by putting other elements into a structure from the Materials Project or the Crystallography Open Database and relaxing it with the learned potential PET-OMat"}, "ground_state": {"method": "r²SCAN", "program": "our DFT code", "energy_above_hull_meV_per_atom": 50, "magnetic_order": "none"}, "repeats": [{"of": "a calculation of field gradients", "report": ["Electric field gradients at N, by VASP in r²SCAN, for the crystal at rest. Vzz is the tensor's principal value of largest size, in 10²¹ V/m², and η its asymmetry. C_Q is the size of eQVzz/h, for ¹⁴N, which has spin 1 and Q = +20.44 mb. Every atom is held where it was in our DFT code's calculation of the field gradients.", "N: Vzz = +0.46 along c (towards a neighbouring Ni) and η = 0, so ¹⁴N has C_Q = 0.227 MHz and its highest NQR line at 0.171 MHz.", "Vzz at other sites: Ni1 +2.65 (with η = 0.87, so of unsure sign), Ni2 −0.90 (with η = 0.96, so of unsure sign), Ni3 +1.35, Zn −0.03, C −0.31.", "In our tests in r²SCAN, gradients of under 10²¹ V/m² differed between the two codes by 0.09 × 10²¹ or more at one site in ten.", "The number of sites follows from the structure, which the repeat holds, so it isn't checked."]}], "notes_on_the_results": {"notes": ["By Löwdin's projections, N's p orbital along the axis of Vzz holds 1.47 electrons, and the two across it 1.48 each on average. These counts move charge from anions to cations, so they compare only between sites with like neighbours, and to about 0.03 electron. In our tests an imbalance of under 0.2 electron followed the gradient poorly.", "The gradient at Ni1, Ni2 and Ni3 is less sure than the known error says. In our repeats of gradients over 0.3 × 10²¹ V/m² that passed our other checks, our DFT code's and VASP's sizes differed by over a quarter at 17 of 48 sites of Ni and 12 of 44 of Ir, against 4% of all others.", "At Ni1, Ni2, Ni3, Zn and C, a coarser mesh of k-points may change the gradient by up to a quarter, or by 0.04 × 10²¹ V/m² where it is small.", "At Zn the asymmetry comes out as 0.00, and 67Zn's coupling and highest NQR line as 0.103 and 0.031 MHz. Only Vzz is given as a value, and it shows only that the gradient is near zero, since in a metal so small a one may be mostly the k-mesh's noise."]}, "run_times": {"this_property": ["Our DFT code, r²SCAN single point with electric field gradients (10 atoms, 3,872 k-points): 23 s on 16 vCPUs (AMD EPYC).", "Our DFT code, r²SCAN single point with electric field gradients (10 atoms, 1,728 k-points): 42 s on 4 vCPUs (AMD EPYC).", "Our DFT code, r²SCAN single point (10 atoms, 968 k-points): 37 s on 4 vCPUs (AMD EPYC).", "Together these used 11 vCPU-minutes."]}}